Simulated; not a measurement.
{"formula": "MnPtSn", "space_group": "F-43m", "property": "relaxed structure and ground state", "method": {"name": "AM05", "program": "VASP 6.6.1", "in_general": "The crystal is relaxed with density functional theory in VASP, a plane-wave PAW code, using AM05, a GGA functional, with spin. DFT starts from a learned potential's guess (PET-MAD or PET-OMat) where that lies near the starting structure, and from the starting structure too where the guess goes far. A few collinear magnetic orders are tried wherever a moment survives, and the relaxation keeps the starting symmetry unless such an order lowers it. All this is at 0 K, for perfectly ordered crystals, without zero-point energy, spin–orbit coupling, a Hubbard U or long-range dispersion forces. VASP gives the energies, forces and stresses, and our own optimiser moves the atoms and the cell, with the stress corrected for the finite cutoff."}, "values": {"volume_Å3_per_atom": 19.05, "density_g_per_cm3": 10.71, "formation_energy_eV_per_atom": -0.24, "band_gap_eV": 0.0, "magnetic_order": "ferromagnetic", "net_spin_moment_μB_per_formula_unit": 3.54, "largest_atomic_spin_moment_μB": 3.58}, "structure": {"cell": {"a": 6.114}, "sites": [["Mn", "4a", 0, 0, 0], ["Pt", "4c", 0.25, 0.25, 0.25], ["Sn", "4b", 0.5, 0.5, 0.5]], "relaxed_in": "AM05", "starting_structure": "a measured one from the Crystallography Open Database", "before_relaxation": {"space_group": "F-43m", "cell": {"a": 6.263}, "sites": [["Mn", "4a", 0, 0, 0], ["Pt", "4c", 0.25, 0.25, 0.25], ["Sn", "4b", 0.5, 0.5, 0.5]]}}, "measured": ["Measured at an unlisted temperature: a = 6.263 Å (Masumoto and Watanabe, Transactions of the Japan Institute of Metals, 1973; COD 1522488). The relaxed volume is 7.0% smaller."], "notes_on_the_results": {"notes": ["Relaxed MnPtSn: space group F-43m, 3 atoms in the primitive cell, 19.05 Å³ per atom, 10.71 g/cm³", "Neighbours: Mn has 4 Pt at 2.65 Å and 6 Sn at 3.06 Å. Pt has 4 Mn at 2.65 Å and 4 Sn at 2.65 Å. Sn has 4 Pt at 2.65 Å and 6 Mn at 3.06 Å.", "Formation energy: −0.240 eV per atom, from fcc Mn (space group Fm-3m, not its usual form), fcc Pt (space group Fm-3m) and grey Sn (space group Fd-3m).", "Magnetism: ferromagnetic, with a net moment of 3.54 μB per formula unit (μ₀M = 0.722 T). The moments within atomic spheres, whose radii are about 0.4 of each atom's shortest bond and so grow with it, are Mn 3.58, Pt 0.04, Sn −0.08 μB.", "This is the lowest state found from five collinear starts. On the structure relaxed from parallel spins, rougher runs with fewer k-points give the states these energies in meV per Mn, by the share of Mn–Mn pairs that are opposed: parallel, 0; 1/4 at 4.32 Å and half at 6.11 Å, +36; half at 4.32 Å and all at 6.11 Å, +80; 2/3 at 4.32 Å and 1/3 at 6.11 Å, +101. With each relaxed and with the full k-points, the best other state of short period lies 69 meV per Mn higher. An order that turns over less often, as with two layers up and two down, or unevenly, as with one spin in four, lies closer to parallel spins, at +38 meV per Mn with the full k-points, but isn't counted as the best other state. The list leaves out further states, from +109 up.", "Band gap (AM05): none, so it is a metal. The density of states at the Fermi level, averaged over about 0.1 eV, is 0.64 per eV per atom. Its spin polarisation is 22%, in favour of the minority spin."]}, "run_times": {"this_calculation": ["VASP, AM05 single point, 9 runs (spin-polarised): from 20 s (3 atoms, 432 k-points, light settings) to 5.4 min (12 atoms, 256 k-points) on 16 vCPUs, summing to 16 min.", "The learned potential PET-OMat, finite-difference Hessian to precondition DFT's relaxation, 4 runs: from 12 s (12 atoms) to 14 s (3 atoms) on 4 vCPUs (AMD EPYC), summing to 53 s.", "VASP, AM05 relaxation, 4 runs (spin-polarised): from 82 s (3 atoms, 7×7×7 k-mesh, 3 steps) to 8.3 min (12 atoms, 98 k-points, 4 steps) on 16 vCPUs, summing to 16 min.", "VASP, AM05 single point with band energies (3 atoms, 12×12×12 k-mesh, bands at 72 k-points, spin-polarised): 55 s on 16 vCPUs (Intel Xeon).", "Together these used 8.8 vCPU-hours."]}}